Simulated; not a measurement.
{"formula": "SrLa2ZnO5", "space_group": "I4/mcm", "property": "effective masses", "method": {"name": "r²SCAN without spin–orbit coupling or phonons, as the bare bands' conductivity masses, averaged over each edge's carriers at 300 K", "program": "The DFT code and BoltzTraP2 26.3.1", "known_error": "In our tests against HSE06 with spin–orbit coupling, r²SCAN's mean masses were 8% off for the electrons of 12 semiconductors and 13% off for the holes of nine, which were mostly too light."}, "notes": ["A carrier's mass is the harmonic mean over directions.", "The distance to the next band is the least at one k-point, among the states within 0.1 eV of the edge.", "Coordinates of k are in the reciprocal axes of the conventional cell.", "The remaining notes are on the crystal's structure and ground state.", "The gap in r²SCAN is typically 20 to 30% too narrow, by our tests."], "structure": {"cell": {"a": 6.839, "c": 11.403}, "sites": [["Sr", "4a", 0, 0, 0.25], ["La", "8h", 0.1732, 0.6732, 0], ["Zn", "4b", 0, 0.5, 0.25], ["O", "4c", 0, 0, 0], ["O", "16l", 0.1494, 0.6494, 0.3632]], "relaxed_in": "r²SCAN", "starting_structure": "a calculated one from the Alexandria database"}, "values": {"electron_mass_mₑ": 0.95, "electron_masses_by_direction_mₑ": {"in the ab plane": 0.74, "along c": 2.1}, "electron_density_of_states_mass_mₑ": 1.0, "effective_density_of_conduction_states_at_300_K_per_cm3": 2.6e+19, "conduction_bottom_at": "zone-boundary point k = (0, 0, 1)", "distance_to_the_next_conduction_band_eV": 0.75, "hole_mass_mₑ": 1.6, "hole_masses_by_direction_mₑ": {"in the ab plane": 1.6, "along c": 1.5}, "hole_density_of_states_mass_mₑ": 2.6, "effective_density_of_valence_states_at_300_K_per_cm3": 1e+20, "valence_top_at": "Γ", "distance_to_the_next_valence_band_eV": 0.0}, "ground_state": {"method": "r²SCAN", "program": "dft", "energy_above_hull_meV_per_atom": 36, "magnetic_order": "none"}, "notes_on_the_results": {"notes": ["Two bands meet at the valence top."]}, "run_times": {"this_property": ["r²SCAN single point with band energies (18 atoms, 32 k-points, bands at 27 k-points): 15 s on 4 vCPUs (AMD EPYC).", "r²SCAN single point with band energies, 4 runs (18 atoms, 32 k-points): from 24 s (bands at 159 k-points) to 37 s (bands at 320 k-points) on 16 vCPUs (AMD EPYC), summing to 2.1 min.", "BoltzTraP2, band interpolation and Boltzmann transport (18 atoms, 5 bands, 355 irreducible k-points): 4 s on 4 vCPUs (AMD EPYC).", "Together these used 34 vCPU-minutes."]}}